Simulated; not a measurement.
{"formula": "C11H12N6O3", "space_group": "Cc", "property": "band gap", "method": {"name": "HSE06, without phonons or spin–orbit coupling, but for the values that name the coupling", "program": "dft", "known_error": "In our tests on crystals of molecules or rare-gas atoms, HSE06's gap was 2 to 4.6 eV narrower than our G₀W₀'s and 3.8 narrower than one measured band gap, though 0.3 above one edge of absorption."}, "notes": ["HSE06's band edges were sought on its k-mesh, at points where the ground state's bands lie at or near their edges, and where its own levels pointed to a narrower gap. So a place that symmetry doesn't fix is usually taken from those bands, and is only rough.", "Coordinates of k are in the reciprocal axes of the conventional cell."], "values": {"band_gap_eV": 4.15, "gap_type": "indirect", "valence_top_at": "zone-boundary point k = (0.5, 0.5, 0)", "conduction_bottom_at": "zone-boundary point k = (0, 1, 0)", "least_direct_gap_eV": 4.18, "least_direct_gap_at": "near k = (0.6, 0.03, −0.03)", "band_gap_with_spin_orbit_eV": 4.15}, "structure": {"cell": {"a": 11.201, "b": 12.982, "c": 8.484, "beta": 109.35}, "sites": [["C", "4a", 0, 0.0004, 0], ["C", "4a", 0.0121, 0.3589, 0.7974], ["C", "4a", 0.0188, 0.4655, 0.7843], ["C", "4a", 0.1763, 0.0381, 0.7569], ["C", "4a", 0.3009, 0.4479, 0.7256], ["C", "4a", 0.3177, 0.4491, 0.2746], ["C", "4a", 0.3482, 0.0438, 0.0272], ["C", "4a", 0.3881, 0.3768, 0.8179], ["C", "4a", 0.4186, 0.4213, 0.4135], ["C", "4a", 0.4228, 0.1931, 0.1697], ["C", "4a", 0.4366, 0.016, 0.6477], ["H", "4a", 0.0738, 0.3174, 0.9043], ["H", "4a", 0.0867, 0.4897, 0.3802], ["H", "4a", 0.1087, 0.1664, 0.6281], ["H", "4a", 0.1106, 0.1051, 0.1692], ["H", "4a", 0.2291, 0.18, 0.8349], ["H", "4a", 0.2228, 0.422, 0.6191], ["H", "4a", 0.2611, 0.0859, 0.3984], ["H", "4a", 0.2514, 0.3908, 0.2055], ["H", "4a", 0.3818, 0.296, 0.7828], ["H", "4a", 0.4145, 0.2762, 0.1716], ["H", "4a", 0.4397, 0.0991, 0.6358], ["H", "4a", 0.4325, 0.3425, 0.4581], ["O", "4a", 0.0925, 0.316, 0.4258], ["O", "4a", 0.1008, 0.2374, 0.2039], ["O", "4a", 0.2518, 0.2166, 0.442], ["N", "4a", 0.1001, 0.0271, 0.1432], ["N", "4a", 0.1479, 0.2573, 0.3583], ["N", "4a", 0.1691, 0.1386, 0.7382], ["N", "4a", 0.2607, 0.0064, 0.3923], ["N", "4a", 0.3419, 0.1461, 0.0371], ["N", "4a", 0.4864, 0.4021, 0.9527]], "relaxed_in": "r²SCAN+rVV10", "starting_structure": "a measured one from the Crystallography Open Database"}, "ground_state": {"method": "r²SCAN+rVV10", "program": "dft", "energy_above_hull_meV_per_atom": 293, "band_gap_eV": 3.39, "magnetic_order": "none"}, "notes_on_the_results": {"notes": ["Spin–orbit coupling doesn't change the gap in r²SCAN on this structure, and so is taken not to change HSE06's.", "The remaining notes are on the crystal's structure and ground state.", "Its volume ends 6% smaller than in the measured structure from which it began. The calculation leaves out thermal and zero-point expansion."]}, "run_times": {"this_property": ["HSE06 single point with band energies (64 atoms, 12 k-points, bands at 4 k-points): 47 s on 16 vCPUs (AMD EPYC).", "r²SCAN single point, 2 runs (64 atoms): 16 s (18 k-points) and 42 s (80 k-points) on 16 vCPUs (Intel Xeon).", "r²SCAN single point with band energies, 3 runs (64 atoms, 18 k-points): from 11 s (bands at 15 k-points) to 38 s (bands at 52 k-points) on 16 vCPUs, summing to 75 s.", "r²SCAN+SOC single point with band energies (64 atoms, 18 k-points, with a search for the band edges over many further k-points): 2.8 min on 16 vCPUs (Intel Xeon).", "Together these used 93 vCPU-minutes.", "Of these, the runs added for a study of the band edges with spin–orbit coupling (methods run: r²SCAN, r²SCAN+SOC) used 81 vCPU-minutes.", "A calculation may also rest on runs that weren't added for it."]}}